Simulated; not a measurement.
{"formula": "BaCuIn2Ge", "space_group": "I4mm", "property": "relaxed structure and formation energy", "method": {"name": "r²SCAN", "program": "dft", "known_error": "On alloys and other crystals with few anions or none in our tests, it missed measured formation enthalpies by 0.05 eV per atom and volumes by 1.5% on average. Its competing phases and elements may have used one too. Put on one zero, their energies agreed within 0.13 meV per atom in nine of ten, but about one magnetic run in fifty ended in another state."}, "notes": ["A learned potential took the relaxation's first steps, and DFT finished it. No distortion of lower symmetry was looked for, except any that an order of spins or orbitals brings, so the crystal may be unstable against one.", "The hull is built from a list of measured and predicted phases of these elements, in the same method. Most of those were relaxed by a learned potential and then loosely by DFT, which in a few left the potential's cell as it was.", "In our tests the cohesive energies of 22 transition metals missed by 0.4 eV per atom on average, and a compound carries its elements' errors in proportion.", "The states at the Fermi level are averaged over about 0.1 eV.", "The formation energy is relative to bcc Ba, fcc Cu, tetragonal In and diamond Ge.", "Our list of phases has no other structure of this formula, so none was compared."], "structure": {"cell": {"a": 4.602, "c": 11.516}, "sites": [["Ba", "2a", 0, 0, 0], ["Cu", "2a", 0, 0, 0.3775], ["In", "4b", 0, 0.5, 0.2528], ["Ge", "2a", 0, 0, 0.5925]], "relaxed_in": "r²SCAN", "before_relaxation": {"source": "a guess, made by putting other elements into another crystal's structure, and relaxing or resizing it with learned potentials", "space_group": "I4mm", "cell": {"a": 4.634, "c": 11.245}, "sites": [["Ba", "2a", 0, 0, 0], ["Cu", "2a", 0, 0, 0.3768], ["In", "4b", 0, 0.5, 0.2535], ["Ge", "2a", 0, 0, 0.596]]}}, "values": {"formation_energy_eV_per_atom": -0.439, "energy_above_hull_meV_per_atom": 7, "cohesive_energy_eV_per_atom": 3.36, "band_gap_eV": 0.0, "states_at_fermi_level_per_eV_per_atom": 0.28, "unenhanced_sommerfeld_coefficient_mJ_per_K2_per_mol_of_atoms": 0.67, "density_g_per_cm3": 6.85, "volume_Å3_per_atom": 24.38, "magnetic_order": "none", "dimensions_of_bonding": 3, "is_polar": true, "nearest_neighbours_Å": {"Cu–Ge": 2.48, "Cu–In": 2.71, "Ba–Ge": 3.42}, "neighbours": {"Ba": "4 Ge at 3.42 Å, 4 Cu at 3.55 Å and 8 In (4 at 3.66 and 4 at 3.71 Å)", "Cu": "1 Ge at 2.48 Å, 4 In at 2.71 Å and 4 Ba at 3.55 Å", "In": "2 Cu at 2.71 Å, 2 Ge at 2.95 Å, 4 In at 3.25 Å and 4 Ba (2 at 3.66 and 2 at 3.71 Å) [distorted cuboctahedron]", "Ge": "1 Cu at 2.48 Å, 4 In at 2.95 Å and 4 Ba at 3.42 Å"}, "lowest_mixture_of_other_formulas": [{"formula": "BaIn4", "space_group": "I4/mmm", "share_of_atoms": 0.5, "formation_energy_eV_per_atom": -0.513, "structure_is_from": "the Materials Project"}, {"formula": "BaGe2", "space_group": "Pnma", "share_of_atoms": 0.3, "formation_energy_eV_per_atom": -0.631, "structure_is_from": "the Materials Project"}, {"formula": "Cu", "share_of_atoms": 0.2}], "energy_above_that_mixture_meV_per_atom": 7}, "notes_on_the_results": {"notes": ["The relaxed crystal is itself among the listed phases, one built by analogy with a form of BaAuIn₂Ge.", "No moments survive from a start with parallel spins."]}, "run_times": {"relaxation_and_ground_state": ["The learned potential PET-MAD, first guess at the structure, which DFT may not use (5 atoms): 23 s on 4 vCPUs (Intel Xeon).", "r²SCAN single point, 4 runs (5 atoms): from 9 s (75 k-points, spin-polarised) to 13 s (864 k-points) on 4 vCPUs (AMD EPYC), summing to 43 s.", "r²SCAN relaxation (5 atoms, 400 k-points, 5 steps): 15 s on 4 vCPUs (AMD EPYC).", "r²SCAN relaxation (5 atoms, 864 k-points, 4 steps): 11 s on 16 vCPUs (AMD EPYC).", "r²SCAN single point with band energies (5 atoms, 400 k-points, bands at 153 k-points): 31 s on 4 vCPUs (AMD EPYC).", "Together these used 10 vCPU-minutes."]}}